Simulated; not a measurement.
{"stack_from_the_bottom_up": "Ta(110) | Ru(0001), with about 25% of the two first planes' atoms exchanged", "subject": "The electrical resistance and the adhesion of a join of two conductors whose first planes are mixed, as at the floor of a via in a chip's wiring.", "series": ["Joins of Ta(110) and Ru(0001) (what changes is the share of the two first planes' atoms that have changed places)"], "method": {"structure": "Plane-wave PAW r²SCAN in our DFT code, at 0 K, with a smooth cutoff centred on 450 eV and no spin–orbit coupling. The slab has 100 atoms and 70 Å², with vacuum beyond it and a dipole correction. Its crystals share one plane lattice, at which each bulk was relaxed along the normal. Each lead's outer planes keep that bulk's spacing, and the upper ones move as one block. The rest was relaxed with 12 k-points in the plane and 0.2 eV of Gaussian smearing, without spin.", "search": "The learned potentials PET-MAD-XS and PET-MAD proposed forms, in 360 relaxations and short anneals. Those varied each crystal's translation and twin, and the number of each lead's atoms at its face (by whole formula units), which come from or go to its bulk. 2 of 2 independent searches ended within 0.01 J/m² of PET-MAD's lowest. r²SCAN relaxed 1 form, and in the lowest 2 pairs of atoms were exchanged at random between the two first planes, of 9 and 11 atoms. That was done three times, and the lowest after relaxation is given. The mixing is imposed, and needn't be stable. The faces, their orientation and the repeat were chosen.", "resistance": "Landauer transmission at zero bias between two semi-infinite perfect crystals, from plane-wave PAW DFT in our DFT code, in r²SCAN, PBEsol, LAK (the meta-GGA of Lebeda, Aschebrock and Kümmel) and PBEsol+SOC (with spin–orbit coupling), all on one structure. The junction's potential comes from a slab of 202 atoms, with about 15 Å or more of each crystal, k-points that span 38 Å or more, a Gaussian smearing of 0.1 eV and no search for lower electronic states. Each crystal's potential comes from a bulk run of its own. The plane waves fade out smoothly around 450 eV in r²SCAN, 360 eV in PBEsol, 570 eV in LAK and 360 eV in PBEsol+SOC. The conductance per area, G, is averaged over the electrons' energies at 300 K, with the atoms at rest, and is summed over 82 inequivalent k-points in r²SCAN, on a fixed mesh of 20×8. With G₁ and G₂ the perfect crystals' ballistic conductances, the specific resistance is 1/G − (1/G₁ + 1/G₂)/2, a formula that takes the arriving electrons' directions to be randomised. 1 fΩ m² is 10⁻¹⁵ Ω m².", "adhesion": "The work of adhesion parts two materials. A bare lead is left with a perfect, pure face, for which any atoms come from or go to its bulk. So it includes the energy of unmixing. Each half keeps the stack's plane lattice, and was shaken and relaxed by r²SCAN, with no search for reconstructions. The energies are single points with 24 k-points and 0.15 eV of smearing, extrapolated to none, each with a search for lower electronic states, which tries other magnetic orders in r²SCAN only. PBEsol and RPBE use r²SCAN's structures, scaled evenly to their own mean volume of the two leads."}, "checks_and_errors": {"resistance": "This method missed its lab check. On sharp joins of 27 pairs of elemental metals, the main method differed from the resistances measured in cold, mostly sputtered multilayers by a factor of 1.8 on average, with 16 too high, and several off by over threefold. A magnet counted by a quarter of the sum of its two spins' resistances. Without the 4 pairs that mix most in those samples the mean factor was 1.6. Where two pairs' measurements differ by over 75%, it ordered them rightly 83% of the time. Through a layer of h-BN it was many orders of magnitude under the one measurement, whose transferred sheet may not have been in clean contact. We found no usable measurement for a conducting liner, a residue or a compound's join. As a second code, SIESTA with TBtrans repeated 88 of our smaller junctions in PBEsol, on the same structures and by the same formula. Of those, 53 had a liner or residue, and 81 were drawn at random. It gave no result on 2 more. It hadn't finished 2 more. Our DFT code's whole resistance differed from SIESTA's by a median 1.9%, and by at most 17%.", "adhesion": "Works of adhesion missed our lab check, on 12 similar pairs, nearly all with Cu. Clean cells at 0 K differed from the measurements, most of which were made hot, by 99% of their size on average (10 too high).", "our_tests_of_these_stacks": "In 12 stacks, longer leads with refined k-points moved the resistance by under 4%, but by 9% through graphene. In eight, denser k-points moved the work by under 1%. The other samples show how much the arrangement matters.", "limits": "Each arrangement is one small periodic patch. A small repeat has no widely spaced misfit dislocations, and fixes the crystals' orientation and strain."}, "layers_in_r²SCAN": {"lower Ta": {"crystal": "bcc", "surface_cells": 9, "principal_strains_in_the_plane_percent": [0.1, 0.0], "strain_along_the_normal_percent": -0.1}, "upper Ru": {"crystal": "hcp", "surface_cells": 11, "principal_strains_in_the_plane_percent": [0.0, -0.1], "strain_along_the_normal_percent": 0.0, "least_angle_between_its_closest_rows_and_those_of_the_crystal_below_deg": 5}, "atoms_added_to_the_lower_and_the_upper_lead's_perfect_face": [0, 0]}, "resistance": {"by_method": {"r²SCAN": {"specific_resistance_fOhm_m2": 0.852, "conductance_per_fOhm_m2": 0.6942, "perfect_crystal's_ballistic_conductance_per_fOhm_m2": {"lower Ta": 1.71, "upper Ru": 1.69}, "percent_of_channels_reflected": {"lower Ta": 59.4, "upper Ru": 58.9}, "percent_that_must_reflect_for_want_of_a_channel_at_the_same_wavevector_of_this_cell": {"lower Ta": 9.0, "upper Ru": 8.0}, "change_in_the_resistance_on_every_other_k_point_percent": 1.8}, "PBEsol": {"specific_resistance_fOhm_m2": 0.818, "conductance_per_fOhm_m2": 0.7142, "perfect_crystal's_ballistic_conductance_per_fOhm_m2": {"lower Ta": 1.76, "upper Ru": 1.68}, "percent_of_channels_reflected": {"lower Ta": 59.4, "upper Ru": 57.5}, "percent_that_must_reflect_for_want_of_a_channel_at_the_same_wavevector_of_this_cell": {"lower Ta": 11.0, "upper Ru": 7.0}, "change_in_the_resistance_on_every_other_k_point_percent": 1.0}, "LAK": {"specific_resistance_fOhm_m2": 0.912, "conductance_per_fOhm_m2": 0.6602, "perfect_crystal's_ballistic_conductance_per_fOhm_m2": {"lower Ta": 1.63, "upper Ru": 1.69}, "percent_of_channels_reflected": {"lower Ta": 59.4, "upper Ru": 61.0}, "percent_that_must_reflect_for_want_of_a_channel_at_the_same_wavevector_of_this_cell": {"lower Ta": 6.0, "upper Ru": 10.0}, "change_in_the_resistance_on_every_other_k_point_percent": 1.8}, "PBEsol+SOC": {"specific_resistance_fOhm_m2": 0.831, "conductance_per_fOhm_m2": 0.7053, "perfect_crystal's_ballistic_conductance_per_fOhm_m2": {"lower Ta": 1.75, "upper Ru": 1.66}, "percent_of_channels_reflected": {"lower Ta": 59.7, "upper Ru": 57.6}, "percent_that_must_reflect_for_want_of_a_channel_at_the_same_wavevector_of_this_cell": {"lower Ta": 11.0, "upper Ru": 6.0}, "change_in_the_resistance_on_every_other_k_point_percent": 0.6}}, "range_across_methods_as_percent_of_their_mean": 11.0, "what_it_adds_to_a_via_of_10_by_10_nm_in_r²SCAN_ohm": 8.52, "specific_resistance_if_the_join_scattered_every_electron_at_random_from_r²SCAN's_leads_fOhm_m2": 0.588}, "adhesion": {"lower Ta | upper Ru": {"work_of_adhesion_J_m2": {"r²SCAN": 5.88, "PBEsol": 5.94, "RPBE": 5.05}, "work_functions_of_the_parted_faces_in_r²SCAN_eV": {"lower half": 4.84, "upper half": 4.96}}}, "other_samples": [{"r²SCAN_energy_over_the_given_form_J_m2": 0.161, "r²SCAN_specific_resistance_fOhm_m2": 0.694}, {"r²SCAN_energy_over_the_given_form_J_m2": 0.226, "r²SCAN_specific_resistance_fOhm_m2": 0.844}], "with_copper_for_comparison": {"Ta(110) | Cu(111)": {"specific_resistance_fOhm_m2": {"r²SCAN": 0.887, "PBEsol": 0.807, "LAK": 1.02, "PBEsol+SOC": 0.823}, "work_of_adhesion_J_m2": {"r²SCAN": 3.51, "PBEsol": 3.65, "RPBE": 2.79}}, "Cu(111) | Ru(0001)": {"specific_resistance_fOhm_m2": {"r²SCAN": 1.05, "PBEsol": 1.06, "LAK": 1.04}, "work_of_adhesion_J_m2": {"r²SCAN": 3.33, "PBEsol": 3.56, "RPBE": 2.57}}}, "bonds_and_charges_in_r²SCAN": {"lower Ta | upper Ru": {"pairs_of_the_two_materials": {"Ta-Ru": {"shortest_A": 2.52, "within_3.48_A": {"per_nm2": 87.7, "mean_A": 2.85}}}, "atoms_at_the_interface": {"lower Ta": {"Ta": {"atoms": 9, "mean_bader_charge_e": 0.71}}, "upper Ru": {"Ru": {"atoms": 11, "mean_bader_charge_e": -0.61}}}}, "the leads' deeper relaxed planes": {"lower Ta": {"Ta": {"atoms": 18, "mean_bader_charge_e": 0.06}}, "upper Ru": {"Ru": {"atoms": 22, "mean_bader_charge_e": -0.03}}}, "net_bader_charge_e_per_nm2": {"lower Ta": 10.6, "upper Ru": -10.6}}, "structure": {"about": "The relaxed slab. Its first 18 atoms and its next 22 are perfect crystal, which the lower and the upper lead continue.", "cell_A": [[4.6788, 0.0, 0.0], [-2.3394, 14.8725, 0.0], [0.0, 0.0, 34.0]], "atoms_A": [["Ta", 2.339, 8.262, 8.836], ["Ta", 0.0, 6.61, 8.836], ["Ta", 2.339, 4.957, 8.836], ["Ta", 0.0, 3.305, 8.836], ["Ta", 2.339, 1.652, 8.836], ["Ta", 0.0, 0.0, 8.836], ["Ta", 0.0, 13.22, 8.836], ["Ta", 2.339, 11.567, 8.836], ["Ta", 0.0, 9.915, 8.836], ["Ta", 2.339, 6.61, 6.5], ["Ta", 0.0, 4.957, 6.5], ["Ta", 2.339, 3.305, 6.5], ["Ta", 0.0, 1.652, 6.5], ["Ta", 2.339, 0.0, 6.5], ["Ta", 2.339, 13.22, 6.5], ["Ta", 0.0, 11.567, 6.5], ["Ta", 2.339, 9.915, 6.5], ["Ta", 0.0, 8.262, 6.5], ["Ru", 2.594, 5.131, 24.507], ["Ru", 0.254, 6.483, 24.507], ["Ru", 2.594, 7.835, 24.507], ["Ru", 0.254, 9.187, 24.507], ["Ru", 2.594, 10.54, 24.507], ["Ru", 0.254, 11.892, 24.507], ["Ru", -2.085, 13.244, 24.507], ["Ru", 0.254, 14.596, 24.507], ["Ru", 0.254, 1.075, 24.507], ["Ru", 2.594, 2.427, 24.507], ["Ru", 0.254, 3.779, 24.507], ["Ru", 1.033, 5.131, 26.638], ["Ru", 3.373, 6.483, 26.638], ["Ru", 1.033, 7.835, 26.638], ["Ru", -1.306, 9.187, 26.638], ["Ru", 1.033, 10.54, 26.638], ["Ru", -1.306, 11.892, 26.638], ["Ru", 1.033, 13.244, 26.638], ["Ru", -1.306, 14.596, 26.638], ["Ru", 3.373, 1.075, 26.638], ["Ru", 1.033, 2.427, 26.638], ["Ru", 3.373, 3.779, 26.638], ["Ta", 2.282, 13.231, 15.815], ["Ta", 0.0, 11.512, 15.813], ["Ta", 3.418, 1.112, 18.124], ["Ta", 0.129, 8.403, 15.782], ["Ta", 2.354, 6.614, 15.823], ["Ta", -0.016, 4.951, 15.839], ["Ta", 2.34, 3.171, 15.835], ["Ta", -1.374, 9.21, 18.064], ["Ta", 2.258, 0.053, 15.738], ["Ta", 2.332, 11.556, 13.494], ["Ta", 0.019, 9.935, 13.395], ["Ta", 2.371, 8.305, 13.521], ["Ta", 0.023, 6.631, 13.527], ["Ta", 2.353, 4.932, 13.531], ["Ta", -0.014, 3.266, 13.534], ["Ta", 2.307, 1.65, 13.388], ["Ta", 4.638, 0.018, 13.483], ["Ta", -0.031, 13.22, 13.496], ["Ta", 2.344, 9.907, 11.151], ["Ta", 0.013, 8.246, 11.164], ["Ta", 2.359, 6.609, 11.185], ["Ta", 0.011, 4.961, 11.187], ["Ta", 2.338, 3.325, 11.164], ["Ta", -0.016, 1.662, 11.154], ["Ta", 2.318, -0.003, 11.137], ["Ta", 2.317, 13.223, 11.159], ["Ta", -0.011, 11.573, 11.141], ["Ru", 1.12, 5.131, 18.123], ["Ru", 3.441, 6.482, 18.095], ["Ru", 1.051, 7.741, 18.145], ["Ru", -0.067, 1.591, 15.615], ["Ru", 0.963, 10.513, 18.057], ["Ru", -1.363, 11.908, 18.046], ["Ru", 0.978, 13.218, 18.036], ["Ru", -1.344, 14.596, 18.008], ["Ru", 2.392, 10.008, 15.597], ["Ru", 1.054, 2.491, 18.05], ["Ru", 3.423, 3.867, 18.138], ["Ru", 2.632, 5.141, 20.289], ["Ru", 0.281, 6.479, 20.278], ["Ru", 2.609, 7.825, 20.293], ["Ru", 0.263, 9.177, 20.222], ["Ru", 2.573, 10.548, 20.242], ["Ru", 0.232, 11.877, 20.193], ["Ru", 2.57, 13.25, 20.188], ["Ru", 0.23, 14.58, 20.233], ["Ru", 0.285, 1.086, 20.231], ["Ru", 2.598, 2.445, 20.254], ["Ru", 0.286, 3.768, 20.254], ["Ru", 1.048, 5.126, 22.371], ["Ru", 3.394, 6.484, 22.395], ["Ru", 1.029, 7.836, 22.403], ["Ru", -1.303, 9.197, 22.355], ["Ru", 1.018, 10.542, 22.384], ["Ru", -1.305, 11.9, 22.374], ["Ru", 1.035, 13.235, 22.366], ["Ru", -1.322, 14.59, 22.384], ["Ru", 3.374, 1.069, 22.349], ["Ru", 1.03, 2.425, 22.396], ["Ru", 3.393, 3.777, 22.392]]}, "run_times": ["r²SCAN relaxation of a bulk crystal, in our DFT code, 2 runs (1 to 2 atoms): 5 to 7 s each on 8 vCPUs (AMD EPYC).", "r²SCAN relaxation of the bulk crystals on their common plane lattice, in our DFT code (1 atoms): 50 s on 16 vCPUs (AMD EPYC).", "search for the stack's forms with the learned potentials PET-MAD-XS and PET-MAD, 2 runs (100 atoms): 260 to 265 s each on 16 vCPUs (AMD EPYC).", "r²SCAN relaxation of the stack, in our DFT code, 4 runs (100 atoms): 1,158 to 3,873 s each on 16 vCPUs (Intel Xeon, Intel Xeon 6975P-C).", "r²SCAN single point, in our DFT code, in which at least one calculation stopped for want of memory, 3 runs: 1,828 to 2,887 s each on 16 vCPUs (Intel Xeon, Intel Xeon 6975P-C).", "r²SCAN single point, in our DFT code, 2 runs (100 atoms): 93 to 99 s each on one H100.", "r²SCAN single point, in our DFT code (100 atoms): 3,858 s on 32 vCPUs (Intel Xeon).", "r²SCAN relaxation of one of the parted halves, in our DFT code, 2 runs (45 to 55 atoms): 183 to 529 s each on 16 vCPUs (Intel Xeon).", "r²SCAN single point, in our DFT code, 2 runs (45 to 55 atoms): 625 to 2,292 s each on 16 vCPUs (AMD EPYC).", "PBEsol relaxation of a bulk crystal, in our DFT code (1 atoms): 6 s on 16 vCPUs (Intel Xeon).", "PBEsol relaxation of a bulk crystal, in our DFT code (2 atoms): 10 s on 8 vCPUs (AMD EPYC).", "PBEsol single point, in our DFT code, 2 runs (45 to 55 atoms): 334 to 1,251 s each on 16 vCPUs (AMD EPYC, Intel Xeon).", "RPBE relaxation of a bulk crystal, in our DFT code (1 atoms): 7 s on 16 vCPUs (AMD EPYC).", "RPBE relaxation of a bulk crystal, in our DFT code (2 atoms): 7 s on 8 vCPUs (AMD EPYC).", "RPBE single point, in our DFT code, 2 runs (45 to 55 atoms): 624 to 697 s each on 16 vCPUs (AMD EPYC, Intel Xeon).", "PBEsol single point, in our DFT code, in which at least one calculation stopped for want of memory: 389 s on 16 vCPUs (AMD EPYC).", "PBEsol single point, in our DFT code (100 atoms): 46 s on one H100.", "RPBE single point, in our DFT code, in which at least one calculation stopped for want of memory: 402 s on 16 vCPUs (AMD EPYC).", "RPBE single point, in our DFT code (100 atoms): 46 s on one H100.", "r²SCAN transmission in our DFT code (202 atoms): 185 s on one H100.", "PBEsol transmission in our DFT code (202 atoms): 174 s on one H100.", "LAK transmission in our DFT code (202 atoms): 245 s on one H100.", "PBEsol+SOC transmission in our DFT code (202 atoms): 1,046 s on one H100.", "r²SCAN transmission in our DFT code, 2 runs (202 atoms): 3,160 to 3,771 s each on 32 vCPUs (Intel Xeon)."]}